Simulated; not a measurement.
{"formula": "AgGeSbO5", "space_group": "C2/c", "property": "point defect", "of": {"defect": "Sb on Ag's site"}, "method": {"name": "r²SCAN supercell at one k-point, searched from several starting structures in PBEsol, corrected for its size, and set against HSE06's band edges", "program": "VASP 6.6.1, with our DFT code for the band edges and the permittivity, and pydefect 0.10.1 for the correction"}, "notes": ["Charges from +4 to +2 were calculated, in a supercell of 80 atoms whose images lie 10.3 Å apart. There, at one mean-value k-point, away from Γ, VASP relaxed ten defect structures with PBEsol, and then, with r²SCAN, the best at each charge that the defect held. A relaxation stops, often at its first step in the second functional, once it is predicted to gain under 4 meV more in the first or 8 meV in the second, and that gain is counted. One that runs out of steps may have up to 50 meV left. The size correction (after Kumagai and Oba) uses a static permittivity of 9.2 to 12.0 by axis.", "Only the nearest neighbours are listed, so longer bonds may be left out.", "The remaining notes are on the crystal's structure and ground state.", "r²SCAN puts Cu's and Ag's filled d levels too high, so such a compound's gap is typically 0.8 to 1.5 eV too narrow, and can close."], "caution": "Some of these results are doubtful; see the notes after them.", "structure": {"cell": {"a": 6.84, "b": 8.999, "c": 7.301, "beta": 115.1}, "sites": [["Ag", "4e", 0, 0.3361, 0.25], ["Ge", "4e", 0, 0.6876, 0.25], ["Sb", "4a", 0, 0, 0], ["O", "4e", 0, 0.0754, 0.25], ["O", "8f", 0.1061, 0.2003, 0.6164], ["O", "8f", 0.1964, 0.4319, 0.9195]], "relaxed_in": "r²SCAN", "starting_structure": "a calculated one from the Alexandria database"}, "values": {"host_band_gap_eV": 2.1, "stable_charges": [2, 1], "further_charges_may_be_stable": true, "transition_levels": [{"charges": "+2/+1", "above_valence_band_eV": null, "below_conduction_band_eV": null}], "formation_energy_with_fermi_level_at_valence_band_top_eV": {"+2": -1.39, "+1": null}, "formation_energy_with_fermi_level_in_mid_gap_eV": 0.72, "growth_for_these_energies": {"favours_the_defect": "most", "chemical_potentials_from_elements_at_0_K_eV": {"Sb": -1.98, "Ag": 0.0}, "in_equilibrium_with": ["the phases into which the crystal would decompose, in its place", "elemental Ag", "solid AgSbO₃ from the Materials Project", "solid SbO₂ from the Materials Project"]}, "opposite_growth": {"chemical_potentials_from_elements_at_0_K_eV": {"Sb": -2.45, "Ag": 0.0}, "in_equilibrium_with": ["the phases into which the crystal would decompose, in its place", "elemental Ag", "O₂ gas at 1000 K and 1 bar", "solid AgSbO₃ from the Materials Project"], "adds_to_formation_energy_eV": 0.47}}, "ground_state": {"method": "r²SCAN", "program": "our DFT code", "energy_above_hull_meV_per_atom": 17, "magnetic_order": "none"}, "notes_on_the_results": {"notes": ["Aligned by the mean electrostatic potential, HSE06's valence-band top lies 0.96 eV below r²SCAN's, and its conduction-band bottom 0.36 eV above r²SCAN's, whose gap is 0.79 eV with the supercell's settings. These values leave out spin–orbit coupling, which narrows the ground state's gap by 0.05 eV. Unless it is said below, a deep level stays put while those edges move, so its depth changes by that edge's shift.", "The level (+2/+1) isn't settled: at a charge of +1, the search for a trapped electron found only one that has at most a quarter of its orbital on any one atom, and whose depth this method can't give. It isn't known whether the defect can turn negative.", "At a charge of +2, it has 7 O at 2.12 to 2.55 Å, where Ag had 7 O at 2.35 to 2.74 Å.", "These energies put the crystal 17 meV per atom above its competing phases of other formulas, which is within the functional's error, so it is taken as level with them, which narrows the chemical potentials' range or fixes them.", "These further numbers aren't settled. At a charge of +1 the search for a trapped electron found one that is bound by 0.13 eV, but only 24% of it lies on its leading atom. The distortion that traps the electron costs 0.85 eV, so that its light would peak at 1.13 eV.", "Whether a charge more negative than +1 is stable isn't known, since that turns on an energy that this method can't give.", "These numbers aren't settled, and are only for information. With the Fermi level at the valence-band top, the formation energy came out at 0.56 eV or less at a charge of +1 and 2.62 eV or less at 0. A bound isn't a run's energy, but that of the next charge with a weakly bound carrier added.", "O₂ is taken as no richer than at 1000 K and 1 bar, and all else is at 0 K. With the Fermi level less than 0.69 eV above the valence-band top its energy is below zero, so it would form until it had pushed the Fermi level back."], "on_the_method": {"known_error": "This sort of defect wasn't checked systematically, but donors' levels deeper than 0.1 eV were 0.4 eV from measured ones on average, and anion vacancies' 0.6 eV; formation energies were 0.5 eV off for Schottky and Frenkel pairs, nearly all in halides, and a like calculation of neutral oxygen vacancies was 0.8 eV off."}}, "run_times": {"this_property": ["Our DFT code, r²SCAN single point (16 atoms, 48 k-points): 9 s on 4 vCPUs (Intel Xeon).", "Our DFT code, HSE06 single point with band energies (16 atoms, 84 k-points, bands at 2 k-points): 87 s on 16 vCPUs (AMD EPYC).", "Our DFT code, r²SCAN single point with band energies (16 atoms, 100 k-points, bands at 4 k-points): 13 s on 4 vCPUs (Intel Xeon).", "Our DFT code, r²SCAN DFPT Γ-point phonons, permittivity and Born charges with their ground state (16 atoms, 120 k-points, further k-points of its own for the field's response): 1.9 min on 16 vCPUs (AMD EPYC).", "pydefect, finite-size charge corrections, 14 runs: 2 to 4 s each on 4 vCPUs (AMD EPYC), summing to 34 s.", "Its runs, timed or not, include those on the perfect crystal, and any on an element, but not those behind its hull of competing phases."]}}